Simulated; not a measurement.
{"property": "capture of carriers at a defect's level", "host": "wurtzite AlN", "formula": "AlN", "space_group": "P6_3mc", "defect": "Pt on a site of Al", "symbol": "Pt_Al", "level": "(-1/-2)", "series": ["Capture at the levels of Pt_Al in wurtzite AlN", "Capture at the (-1/-2) level of Pt_Al in wurtzite AlN, alone and with a neighbouring defect", "Capture at the (-1/-2) level of defects on a site of Al in wurtzite AlN", "Capture at the (-1/-2) level of Pt on a cation's site, in several hosts"], "method": "Every value is calculated by DFT, and not measured, in our plane-wave PAW DFT code. Each is under its method's name: the screened hybrid HSE06; DD-r²SCAN, which is r²SCAN with a share of 1/ε∞ = 0.236 of unscreened exact exchange; the middle-range hybrid HISS; or plain r²SCAN, whose gap is too narrow. The cell has 160 sites, on r²SCAN's lattice, with one mean-value k-point and smooth cutoffs centred on 480 eV (HSE06 and HISS) and 570 eV (DD-r²SCAN and r²SCAN). Each charge's start came from a search of many sites, shapes and spins in r²SCAN and HSE06. HSE06 relaxed those starts. To find two states that a downhill path joins, one charge's structure is then given the other charge and relaxed. Each method relaxed both states at those spins, and followed each along the line through the minima, with closed shells kept unpolarised. Lower electronic states were searched for at both minima's structures, and not at the other points. The points take a looser SCF tolerance than the default, which moved a test's energy by under 0.2 meV. Where the carrier leaves its orbital on the defect, the difference of the two curves is extended as a straight line. Levels have Kumagai and Oba's correction (Phys. Rev. B 89, 195205), and count from that method's own band edges. The ions beyond the cell are added, as a second vibration that a point charge displaces, to the relaxation energies, Huang–Rhys factors, light, barriers and cross-sections. Cross-sections follow Alkauskas, Yan and Van de Walle (Phys. Rev. B 90, 075202), on each method's anharmonic curves. All take HSE06's electron–phonon coupling with the bands within 26 meV of the edge, uncorrected for the cell's charge, and a point charge's Sommerfeld factor at HSE06's harmonic mean mass. That analysis is by our own code. There is no spin–orbit coupling, dispersion term, vibrational entropy or narrowing of the gap by vibrations.", "lab_check": {"result": "This kind missed most of the marks that were set before it was compared with measurements. Only its levels passed. The figures are HSE06's, mostly for Si, Ge and GaN, and no gate oxide or silicon nitride was checked.", "levels": "Passed in HSE06 and DD-r²SCAN, and missed in the other two. 55 of 57 were found, and missed by 0.13 eV on average (10% of the gap), and by up to 0.67. DD-r²SCAN's missed by 0.13, HISS's by 0.18 and r²SCAN's by 0.28. Differences within a host missed by 0.14 eV, which is 90% of their mean size, though those over 0.2 eV had the right sign in 93% of pairs. The only three in oxides (Ga₂O₃ and ZnO) were all about 0.4 eV too shallow (34 to 71% of their depth). HSE06's gaps of GaN and AlN are 8% too narrow, and the other hybrids' 5 to 16% too wide. Oxides' gaps may be further off.", "relaxation_energies": "Missed. 20 were too large by 0.17 eV on average (53% of the measured mean), as an offset and not a factor, and the other hybrids' were larger still. In GaN about 0.07 eV of that comes from how the measured ones are defined. Changes within a host were good to 28%, and those over 0.1 eV had the right sign in 96% of pairs. Ten phonon energies were 37% too low, largely as they leave out the ions beyond the cell.", "light": "Missed. All 16 energies were too low, by 0.45 eV on average (17%; DD-r²SCAN's missed by 12% and HISS's by 11%) and by up to 1.3 in ZnO, though changes over 0.2 eV within a host all had the right sign. Ten widths in GaN were within 11% on average, but their order was unreliable.", "cross_sections": "Missed badly. 30 of 44 got a value. The 16 that release under three times their relaxation energy were off by a median factor of 10, and by up to 10⁵. The other 14 were off by a median factor of about 6,000, and by up to 10¹⁰ or more, nearly all too low, as were all 7 at attractive centres.", "barriers": "Missed. The cross-sections' own had a value for only 11, which missed by 0.02 eV on average, or as much as their size. Of the 16 classical barriers on the curves, 8 were under 0.1 eV, and the rest were 0.12 to 2.3 eV. So a high barrier or a small cross-section here doesn't show that the real capture is slow."}, "known_error": "A random sample, of 69 levels of 25 defects, was repeated in HSE06 in a cell about twice as large, at one k-point. In gaps over 2 eV the levels moved by 0.3% of the gap on average, the relaxation energies by 1.5% of their mean and the barriers by 5% of theirs. In narrower gaps those were 1.3%, 7% and 27%, the last mostly in a few cases. Cross-sections typically moved under twofold, but at worst by over 10⁵ (in Ge). By the later, fuller set of those repeats, about one in nine distances between the minima, and one in seven Huang–Rhys factors, moved by 10% or more. Searching 26 crossings in all coordinates changed their barriers by about 20% of their mean, and lowered 5 by over 0.1 eV. In a small cell, VASP's HSE06 repeated 172 sums of the two relaxation energies to 0.3% of their mean in the wider gaps, and to 0.5% in the narrower. In one more it ended in another electronic state, and was 55% higher. A barrier that rests on an extended curve is rough. Searching 47 defects again, with three times the random moves, found a state that was over 0.1 eV lower at 5 of their 154 stable charges (3%), all in oxides.", "definitions": "Q is the mass-weighted distance along the straight line from the higher charge's minimum (x = 0) to the lower's (x = 1). A charge's relaxation energy is its energy at the other's structure above its own minimum. Its phonon energy is from the cell's curvature along Q about that minimum, and its Huang–Rhys factor counts the phonons in its relaxation. A barrier on the curves is the least classical energy at which the two states meet, with the carrier at its band's edge. Tunnelling or a crossing off the line can make a real activation energy far lower, and a repulsive centre's field adds to it. Marcus's is (released − λ)²/4λ, for the mean relaxation energy λ, where the two are within twofold. A capture is inverted if it releases more than the final charge's relaxation energy. Light's energies are vertical ones, between the level and that band's edge. They're given where they lie in the gap and both charges keep the carrier on the defect, and don't show that it glows. A width is at half height, for a Gaussian. It takes one vibration along the line for all those in the cell, and so is narrower than they would give wherever soft and stiff ones both take part. A cross-section is for direct capture by many phonons alone, into one final structure, and is the coefficient over √(3kT/m), with the density-of-states mass. It leaves out capture through excited or hydrogen-like states, other vibrations, Auger capture and light, so a real one can be far larger. The carrier is taken to be in its band, though many oxides trap holes by themselves. A host's atom between the sites, with an empty site beside it, has sometimes just swung aside by about 1 Å, with its bonds whole. A small v is a vacancy.", "band_gap_eV": {"HSE06": 5.59, "DD-r²SCAN": 6.65, "HISS": 6.62, "r²SCAN": 4.91}, "level_above_valence_band_eV": {"HSE06": 3.6, "DD-r²SCAN": 4.15, "HISS": 4.15, "r²SCAN": 3.08}, "distance_between_the_minima_u½Å": {"HSE06": 4.95, "DD-r²SCAN": 5.18, "HISS": 5.59, "r²SCAN": 4.65}, "longest_move_of_an_atom_Å": {"HSE06": 0.33, "DD-r²SCAN": 0.35, "HISS": 0.38, "r²SCAN": 0.31}, "part_of_each_relaxation_energy_from_ions_beyond_the_cell_eV": 0.2, "states": [{"charge": -1, "net_spin_μB": 2, "structure_in_HSE06": "One Pt lies on a 4-fold site of Al, with 4 N at 2.12 to 2.17 Å.", "relaxation_energy_eV": {"HSE06": 0.86, "DD-r²SCAN": 0.91, "HISS": 0.88, "r²SCAN": 0.86}, "phonon_energy_meV": {"HSE06": 16, "DD-r²SCAN": 17, "HISS": 15, "r²SCAN": 17}, "Huang_Rhys_factor": {"HSE06": 42.0, "DD-r²SCAN": 45.0, "HISS": 48.0, "r²SCAN": 40.0}}, {"charge": -2, "net_spin_μB": 1, "structure_in_HSE06": "One Pt lies 0.43 Å from a 4-fold site of Al, with 4 N at 2.06 to 2.52 Å and 1 Al at 2.65 Å.", "relaxation_energy_eV": {"HSE06": 0.75, "DD-r²SCAN": 0.79, "HISS": 0.78, "r²SCAN": 0.77}, "phonon_energy_meV": {"HSE06": 17, "DD-r²SCAN": 17, "HISS": 16, "r²SCAN": 18}, "Huang_Rhys_factor": {"HSE06": 34.0, "DD-r²SCAN": 37.0, "HISS": 38.0, "r²SCAN": 33.0}}], "electron_capture": {"reaction": "Pt_Al(-1) + e⁻ → Pt_Al(-2)", "centre": "repulsive", "energy_released_eV": {"HSE06": 1.99, "DD-r²SCAN": 2.5, "HISS": 2.47, "r²SCAN": 1.83}, "barrier_rests_on_an_extended_curve_in": "HSE06, DD-r²SCAN and r²SCAN", "Marcus's_barrier_eV": {"HSE06": 0.44, "DD-r²SCAN": 0.79, "HISS": 0.81, "r²SCAN": 0.32}, "emitted_light_eV": {"HSE06": 1.25, "DD-r²SCAN": 1.7, "HISS": 1.69, "r²SCAN": 1.06}, "its_width_at_0_K_eV": {"HSE06": 0.38, "DD-r²SCAN": 0.38, "HISS": 0.38, "r²SCAN": 0.39}, "absorbed_light_that_frees_the_carrier_eV": {"HSE06": 2.85, "DD-r²SCAN": 3.41, "HISS": 3.35, "r²SCAN": 2.69}, "direct_multiphonon_cross_section_at_300_K_cm²": {"HSE06": 7.2e-24, "DD-r²SCAN": "under 1e-24", "HISS": "under 1e-24", "r²SCAN": 1.3e-22}, "in_HSE06": {"coupling_eV_per_u½Å": 0.0039, "coupling_taken_at": "Pt_Al(-2)", "Sommerfeld_factor_at_300_K": 0.0077, "coefficient_at_300_K_cm³_per_s": 1.5e-16, "cross_section_cm²": {"150 K": "under 1e-24", "450 K": 3.1e-23}, "its_activation_energy_near_300_K_eV": 0.08}}, "hole_capture": {"reaction": "Pt_Al(-2) + h⁺ → Pt_Al(-1)", "centre": "attractive", "energy_released_eV": {"HSE06": 3.6, "DD-r²SCAN": 4.15, "HISS": 4.15, "r²SCAN": 3.08}, "barrier_rests_on_an_extended_curve_in": "HSE06, DD-r²SCAN, HISS and r²SCAN", "barrier_on_the_curves_eV": {"HSE06": "over 2.5", "DD-r²SCAN": "over 2.5", "HISS": "over 2.5"}, "Marcus's_barrier_eV": {"HSE06": 2.45, "DD-r²SCAN": "over 2.5", "HISS": "over 2.5", "r²SCAN": 1.57}, "emitted_light_eV": {"HSE06": 2.75, "DD-r²SCAN": 3.24, "HISS": 3.27, "r²SCAN": 2.21}, "its_width_at_0_K_eV": {"HSE06": 0.41, "DD-r²SCAN": 0.42, "HISS": 0.42, "r²SCAN": 0.42}, "absorbed_light_that_frees_the_carrier_eV": {"HSE06": 4.35, "DD-r²SCAN": 4.94, "HISS": 4.93, "r²SCAN": 3.84}, "doubts_on_the_cross_section": "In HSE06 the capture releases over three times its relaxation energy, where one vibration gives far too little, and other routes usually take over. An attractive centre often captures much faster through its hydrogen-like states.", "direct_multiphonon_cross_section_at_300_K_cm²": {"HSE06": "under 1e-24", "DD-r²SCAN": "under 1e-24", "HISS": "under 1e-24", "r²SCAN": "under 1e-24"}, "in_HSE06": {"coupling_eV_per_u½Å": 0.0003, "coupling_taken_at": "Pt_Al(-1)", "Sommerfeld_factor_at_300_K": 32.0}}, "agreement_between_methods": {"the_level_lies": {"in the gap's upper half": "HSE06, DD-r²SCAN, HISS and r²SCAN"}, "the_lower_barrier_on_the_curves_is": {"the electron's": "HSE06 and r²SCAN", "neither, within 0.05 eV or both too high": "DD-r²SCAN and HISS"}, "the_electron's_capture_is": {"inverted": "HSE06, DD-r²SCAN, HISS and r²SCAN"}, "the_hole's_capture_is": {"inverted": "HSE06, DD-r²SCAN, HISS and r²SCAN"}, "range_of_λ_among_the_hybrids_as_percent_of_its_mean": 6}, "atoms_in_HSE06": {"orbital_that_takes_the_carrier": "By Löwdin's projections at x = 0.5 and one k-point, which can make like atoms differ, it has 51% on Pt1 (mostly d), 12% on N2 (mostly p), 10% on N3 (mostly p) and 7% on N1 (mostly p), and 1% on the half of the atoms that is furthest from the defect.", "bonds_and_near_distances_that_change_most_Å_from_-1_to_-2": ["N2–Pt1 2.165 → 2.520", "N1–Pt1 2.119 → 2.063", "Al1–N5 1.895 → 1.946", "Al2–N2 1.846 → 1.801", "Al3–N2 1.854 → 1.810", "N6–Al4 1.902 → 1.934"], "columns": "atom | place at x = 0, in Å from the defect's middle | move to x = 1, in Å | moments at x = 0 and 1, in μB | Bader charges likewise", "nearest_atoms": ["Pt1 | 0.00 0.00 0.00 | -0.24 0.21 0.10 | 1.12 0.61 | 0.42 -0.03", "N1 | -0.03 2.01 -0.66 | 0.07 0.06 -0.08 | 0.08 0.06 | -2.20 -2.18", "N2 | 1.71 -1.18 -0.63 | 0.03 0.02 -0.02 | 0.13 0.00 | -2.17 -2.35", "N3 | -1.72 -1.15 -0.63 | -0.01 -0.05 0.01 | 0.16 0.08 | -2.15 -2.22"]}, "curves_in_HSE06": {"columns": "x | Q in u½Å | the cell's energy in eV above its own minimum, of Pt_Al(-1) | of Pt_Al(-2). Brackets mark a point that the curve leaves out, as one charge's electrons are changing their state there or before it, and a dash one that wasn't obtained.", "points": ["-1.41 | -6.99 | 2.686 | –", "-1.15 | -5.67 | 1.493 | –", "-0.82 | -4.08 | 0.654 | (1.696)", "-0.44 | -2.17 | 0.165 | 0.997", "0.00 | 0.00 | 0.000 | 0.546", "0.25 | 1.24 | 0.046 | 0.346", "0.50 | 2.47 | 0.177 | 0.172", "0.75 | 3.71 | 0.380 | 0.048", "1.00 | 4.95 | 0.656 | 0.000", "1.44 | 7.12 | 1.383 | 0.189", "1.76 | 8.73 | (2.179) | 0.638", "2.09 | 10.32 | – | 1.440", "2.40 | 11.85 | – | 2.645"]}, "host_crystal": {"primitive_cell_Å": ["3.1071 0.0000 0.0000", "-1.5536 2.6908 0.0000", "0.0000 0.0000 4.9789"], "supercell_matrix": [[-4, 0, 0], [1, -2, 2], [2, 5, 0]], "nearest_image_Å": 12.4, "means_over_directions_in_r²SCAN": {"optical_permittivity": 4.24, "static_permittivity": 8.23, "mean_longitudinal_optical_phonon_meV": 113}, "masses_of_one_band_and_valley_in_HSE06": {"electron": {"density_of_states": 0.3, "harmonic_mean": 0.3}, "hole": {"density_of_states": 1.6, "harmonic_mean": 0.64}}}, "run_times": ["HSE06 relaxation and search for lower electronic states in our DFT code, 3 runs (160 atoms): 30 to 56 s each on one H100.", "HSE06 in our DFT code: both charges' relaxations, the points of both curves, and the searches for lower electronic states (160 atoms): 191 s on one H100.", "HSE06 relaxation of the perfect supercell, and band edges in the primitive cell, in our DFT code (160 atoms): 16 s on one H200.", "HSE06 electron–phonon couplings with the band edges in our DFT code (160 atoms): 123 s on one H100.", "DD-r²SCAN in our DFT code: both charges' relaxations, the points of both curves, and the searches for lower electronic states (160 atoms): 294 s on one H100.", "DD-r²SCAN relaxation of the perfect supercell, and band edges in the primitive cell, in our DFT code (160 atoms): 19 s on one H100.", "HISS in our DFT code: both charges' relaxations, the points of both curves, and the searches for lower electronic states (160 atoms): 268 s on one H100.", "HISS relaxation of the perfect supercell, and band edges in the primitive cell, in our DFT code (160 atoms): 34 s on one H200.", "r²SCAN in our DFT code: both charges' relaxations, the points of both curves, and the searches for lower electronic states (160 atoms): 820 s on 32 vCPUs (AMD EPYC 9755).", "r²SCAN relaxation of the perfect supercell, and band edges in the primitive cell, in our DFT code (160 atoms): 27 s on 32 vCPUs (Intel Xeon)."]}